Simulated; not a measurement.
{"formula": "K2Na2F5", "space_group": "C2/m", "property": "Bader charges", "method": {"name": "r²SCAN, with Bader's analysis of the density", "program": "our DFT code", "known_error": "In our tests on over 100 crystals, our DFT code's and VASP's mean charges of an element differed by 0.01 e in the median, and by about 0.3 e at most, in perchlorates, where our DFT code's match a calculation with all the electrons."}, "notes": ["Sites are numbered by element in the order of the structure's list, and are given only where an element's atoms differ by 0.05 e or more.", "A Bader charge is not an oxidation state: in a salt it's usually smaller, and in an alloy it also counts how the atoms share the space.", "Our own script averages the atoms' charges, and gives any maximum of the density on a bond between two like atoms of a non-metal or metalloid to those atoms.", "The remaining notes are on the crystal's structure and ground state.", "Where the moments lie on non-metals, the gap in r²SCAN can be far narrower than a hybrid functional's.", "r²SCAN can choose the wrong magnetic order, or give one to a crystal that really has none."], "caution": "The crystal's structure or ground state is in some doubt; see the notes after the results.", "structure": {"cell": {"a": 11.268, "b": 4.866, "c": 5.786, "beta": 117.72}, "sites": [["K", "4i", 0.3862, 0, 0.1055], ["Na", "4i", 0.1361, 0, 0.4269], ["F", "2a", 0, 0, 0], ["F", "4i", 0.1189, 0, 0.7909], ["F", "4i", 0.3574, 0, 0.5877]], "relaxed_in": "r²SCAN", "starting_structure": "a calculated one from the Alexandria database"}, "values": {"mean_charges_e": {"K": 0.88, "Na": 0.9, "F": -0.71}, "charges_of_unlike_sites_e": {"F1": -0.44, "F2": -0.68, "F3": -0.88}, "mean_basin_volumes_Å3": {"K": 18.9, "Na": 8.5, "F": 17.1}}, "ground_state": {"method": "r²SCAN", "program": "our DFT code", "energy_above_hull_meV_per_atom": 62, "magnetic_order": "ferromagnetic", "kind_of_order_is_decided_in_this_method": false}, "notes_on_the_results": {"notes": ["The remaining notes are on the crystal's structure and ground state.", "The magnetic order is undecided, since the lowest states are too close to rank with confidence."]}, "run_times": {"this_property": ["Our DFT code, r²SCAN single point with Bader charges (9 atoms, 336 k-points, spin-polarised): 19 s on 16 vCPUs (Intel Xeon)."]}}